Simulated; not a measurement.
{"formula": "MgCr2S4", "space_group": "P-3m1", "property": "band gap and magnetic moments under pressure", "method": {"name": "r²SCAN+rVV10, from cells of slightly less and more volume with the shape and atoms relaxed, at 0 K", "program": "dft", "known_error": "In our tests of r²SCAN on nine mostly stiff crystals without moments, the gap's dE/d ln V was on average 1.0 eV from the measured one and its dE/dP 7 meV per GPa, though a soft crystal's error per GPa can be many times that, and those tests say nothing of a magnet's slopes."}, "notes": ["Its molecules, chains or layers are only weakly bound to one another, so the modulus, and any slope per GPa, is rough.", "The remaining notes are on the crystal's structure and ground state.", "Without a U, the gap in r²SCAN+rVV10 of a compound with moments on an open d shell can be several times too narrow.", "r²SCAN+rVV10 can choose the wrong magnetic order, or give one to a crystal that really has none."], "caution": "The crystal's structure or ground state is in some doubt; see the notes after the results.", "values": {"gap_slope_with_pressure_meV_per_GPa": -90.9, "gap_slope_with_log_volume_eV": 4.32, "least_direct_gap_slope_with_log_volume_eV": 1.06, "log_moment_slope_with_log_volume": 0.13, "hydrostatic_bulk_modulus_GPa": 47.5}, "structure": {"cell": {"a": 3.493, "c": 11.562}, "sites": [["Mg", "1a", 0, 0, 0], ["Cr", "2c", 0, 0, 0.2682], ["S", "2d", "1/3", "2/3", 0.1348], ["S", "2d", "1/3", "2/3", 0.6281]], "relaxed_in": "r²SCAN+rVV10", "starting_structure": "a calculated one from the Materials Project"}, "ground_state": {"method": "r²SCAN+rVV10", "program": "dft", "energy_above_hull_meV_per_atom": 89, "band_gap_eV": 0.78, "magnetic_order": "ferromagnetic", "kind_of_order_is_decided_in_this_method": false}, "notes_on_the_results": {"notes": ["With 2% less and more volume (steps of 0.02 in ln V), and the shape and atoms relaxed, in the same magnetic order, the pressure changes by +1.08 and −0.82 GPa, which is a bulk modulus of 47.5 GPa. Each 1% of volume changes a by 0.16% and c by 0.67%.", "The r²SCAN+rVV10 gap changes by −88 meV when squeezed and by +85 meV when stretched, so dE/d ln V is 4.32 eV and dE/dP is −90.9 meV per GPa.", "The least direct gap changes by −21 meV when squeezed and by +21 meV when stretched, so its dE/d ln V is 1.06 eV and its dE/dP is −22.3 meV per GPa.", "The integral of the spin density's size, which is 0.97 μB per atom, changes by −0.28% when squeezed and by +0.26% when stretched, so d ln m/d ln V is 0.13. The net moment doesn't change.", "The remaining notes are on the crystal's structure and ground state.", "The crystal lies 89 meV per atom above another structure of this formula, one from the Materials Project in space group Fd-3m.", "The magnetic order is undecided, since the lowest states are too close to rank with confidence.", "The gap depends on the order: in r²SCAN+rVV10 and on the same k-points, another state, with opposed spins and no net moment, has a gap that is 0.06 eV wider."]}, "run_times": {"this_property": ["r²SCAN+rVV10 relaxation in a fixed cell, 7 runs (7 atoms, 432 k-points, spin-polarised): from 9 s (1 step) to 26 s (4 steps) on 16 vCPUs (Intel Xeon), summing to 92 s.", "r²SCAN+rVV10 single point with band energies, 3 runs (7 atoms, 432 k-points, spin-polarised): from 4 s (bands at 53 k-points) to 13 s (bands at 55 k-points) on 16 vCPUs, summing to 25 s.", "Together these used 31 vCPU-minutes."]}}